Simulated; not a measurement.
{"formula": "Sr2CaSi2", "space_group": "Immm", "property": "electric field gradients and quadrupole couplings", "method": {"name": "r²SCAN", "program": "dft", "known_error": "In our tests on 74 crystals, 83 quadrupole couplings of various elements lay typically 10% from the measured ones, and within 25% four times in five, though small ones can be far off."}, "notes": ["The gradients are for atoms at rest. Vzz is the tensor's principal value of largest size. A coupling is the size of eQVzz/h, for the isotope's tabulated quadrupole moment Q (Stone, IAEA, INDC(NDS)-0833, 2021)."], "caution": "Some of these results are doubtful; see the notes after them.", "structure": {"cell": {"a": 4.735, "b": 6.582, "c": 9.427}, "sites": [["Sr", "4i", 0, 0, 0.3013], ["Ca", "2b", 0, 0.5, 0.5], ["Si", "4g", 0, 0.3062, 0]], "relaxed_in": "r²SCAN", "starting_structure": "a calculated one from the Alexandria database"}, "values": {"sites": {"Sr": {"Vzz_1e21_V_per_m2": 2.42, "asymmetry": 0.89, "isotope": "87Sr", "quadrupole_coupling_size_MHz": 17.9, "highest_NQR_line_MHz": 2.78}, "Ca": {"Vzz_1e21_V_per_m2": 7.55, "asymmetry": 0.15, "Vzz_axis": "along c", "isotope": "43Ca", "quadrupole_coupling_size_MHz": 7.45, "highest_NQR_line_MHz": 1.59}, "Si": {"Vzz_1e21_V_per_m2": 3.49, "asymmetry": 0.67}}}, "ground_state": {"method": "r²SCAN", "program": "dft", "energy_above_hull_meV_per_atom": 94, "magnetic_order": "none"}, "notes_on_the_results": {"notes": ["At Sr and Si, a coarser mesh of k-points may change the gradient by up to a quarter, or by 0.04 × 10²¹ V/m² where it is small.", "Where the asymmetry is near 1, Vzz's sign and axis say little."]}, "run_times": {"this_property": ["r²SCAN single point with electric field gradients (5 atoms, 3,000 k-points): 18 s on 16 vCPUs (Intel Xeon).", "r²SCAN single point with electric field gradients (5 atoms, 1,536 k-points): 10 s on 4 vCPUs (AMD EPYC).", "Together these used 5.5 vCPU-minutes."]}}